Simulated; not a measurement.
{"formula": "Ag3SbO4", "space_group": "P4_122", "property": "electric field gradients and quadrupole couplings", "method": {"name": "r²SCAN", "program": "dft", "known_error": "In our tests on 74 crystals, 83 quadrupole couplings of various elements lay typically 10% from the measured ones, and within 25% four times in five, though small ones can be far off."}, "notes": ["The gradients are for atoms at rest. Vzz is the tensor's principal value of largest size. A coupling is the size of eQVzz/h, for the isotope's tabulated quadrupole moment Q (Stone, IAEA, INDC(NDS)-0833, 2021). A site's number counts its element's sites in the structure's order.", "Spin–orbit coupling is left out, which can move the gradients at and beside Sb. In our tests it moved some heavy elements' by next to nothing, and Bi's in Bi₂Se₃ by over half.", "The remaining notes are on the crystal's structure and ground state.", "r²SCAN puts Cu's and Ag's filled d levels too high, so such a compound's gap is typically 0.8 to 1.5 eV too narrow, and can close."], "caution": "Some of these results are doubtful; see the notes after them.", "structure": {"cell": {"a": 7.147, "c": 8.737}, "sites": [["Ag", "4a", 0, 0.1809, 0], ["Ag", "4a", 0, 0.738, 0], ["Ag", "4b", 0.5, 0.7991, 0], ["Sb", "4b", 0.5, 0.279, 0], ["O", "8d", 0.0864, 0.3047, 0.7337], ["O", "8d", 0.3042, 0.4842, 0.9799]], "relaxed_in": "r²SCAN", "starting_structure": "a calculated one from the Materials Project"}, "values": {"sites": {"Ag1": {"Vzz_1e21_V_per_m2": -9.49, "asymmetry": 0.85}, "Ag2": {"Vzz_1e21_V_per_m2": -15.9, "asymmetry": 0.07}, "Ag3": {"Vzz_1e21_V_per_m2": 6.07, "asymmetry": 0.52}, "Sb": {"Vzz_1e21_V_per_m2": 4.44, "asymmetry": 0.08, "Vzz_axis": "at 79° to its shortest bond (to O)", "isotope": "121Sb", "quadrupole_coupling_size_MHz": 58.3, "highest_NQR_line_MHz": 17.5}, "O1": {"Vzz_1e21_V_per_m2": 7.14, "asymmetry": 0.21, "isotope": "17O", "quadrupole_coupling_size_MHz": 4.42, "highest_NQR_line_MHz": 1.31}, "O2": {"Vzz_1e21_V_per_m2": -8.2, "asymmetry": 0.82, "isotope": "17O", "quadrupole_coupling_size_MHz": 5.08, "highest_NQR_line_MHz": 1.38}}}, "ground_state": {"method": "r²SCAN", "program": "dft", "energy_above_hull_meV_per_atom": 6, "magnetic_order": "none"}, "notes_on_the_results": {"notes": ["By Löwdin's projections, Sb's p orbital along the axis of Vzz holds 0.60 electrons, and the two across it 0.60 each on average. These counts move charge from anions to cations, so they compare only between sites with like neighbours, and to about 0.03 electron. So small an imbalance says little about the gradient.", "Where the asymmetry is near 1, Vzz's sign and axis say little."]}, "run_times": {"this_property": ["r²SCAN single point with electric field gradients (32 atoms, 96 k-points): 67 s on 4 vCPUs (Intel Xeon).", "r²SCAN single point (32 atoms, 96 k-points): 98 s on 4 vCPUs (Intel Xeon).", "Together these used 11 vCPU-minutes."]}}